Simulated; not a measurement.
{"formula": "Zr2ZnIn", "space_group": "P4/mmm", "property": "Bader charges", "method": {"name": "r²SCAN, with Bader's analysis of the density", "program": "our DFT code", "known_error": "In our tests on over 100 crystals, our DFT code's and VASP's mean charges of an element differed by 0.01 e in the median, and by about 0.3 e at most, in perchlorates, where our DFT code's match a calculation with all the electrons."}, "notes": ["A Bader charge is not an oxidation state: in a salt it's usually smaller, and in an alloy it also counts how the atoms share the space.", "Our own script averages the atoms' charges, and gives any maximum of the density on a bond between two like atoms of a non-metal or metalloid to those atoms.", "Electrons between the atoms, as in an electride, count as an atom's unless the density has a maximum there."], "values": {"mean_charges_e": {"Zr": 0.95, "Zn": -1.06, "In": -0.85}, "mean_basin_volumes_Å3": {"Zr": 17.6, "Zn": 20.0, "In": 25.3}}, "structure": {"cell": {"a": 3.098, "c": 8.377}, "sites": [["Zr", "2g", 0, 0, 0.2278], ["Zn", "1c", 0.5, 0.5, 0], ["In", "1d", 0.5, 0.5, 0.5]], "relaxed_in": "r²SCAN", "starting_structure": "a calculated one from the Alexandria database"}, "ground_state": {"method": "r²SCAN", "program": "our DFT code", "energy_above_hull_meV_per_atom": 40, "magnetic_order": "none"}, "run_times": {"this_property": ["Our DFT code, r²SCAN single point with Bader charges (4 atoms, 2,560 k-points): 19 s on 4 vCPUs (AMD EPYC)."]}}